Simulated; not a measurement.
{"formula": "NaMgSb", "space_group": "P4/nmm", "property": "dielectric response", "method": {"name": "r²SCAN perturbation theory for the field, and r²SCAN+rVV10 finite displacements for the vibrations, at 0 K", "program": "dft", "known_error": "In our tests against measurements, in r²SCAN, electronic permittivities of main-group and closed-shell compounds were typically 4% too high (65 crystals), and static ones under 20 were 4% off (85, mostly measured at room temperature)."}, "notes": ["In our tests on crystals that have gaps under 1.5 eV and no Pb or Bi, the electronic permittivity was up to 40% off.", "The indices and the reflectance, at normal incidence, hold well below the gap and above the vibrations, and the polarisability is by Clausius and Mossotti's relation. A single permittivity is a mean over directions, and the single index and the reflectance follow from the mean electronic permittivity. The principal indices are listed lowest first, and the birefringence is their spread.", "Tensors have x along a and y in the plane of a and b, and a Born tensor is that of the atom at its site's listed position, with a row for each direction of the field.", "The listed frequencies are harmonic, at Γ and transverse, with each degenerate set given once. Stability away from Γ wasn't calculated.", "The values leave out spin–orbit coupling.", "The remaining notes are on the crystal's structure and ground state.", "The gap in r²SCAN+rVV10 is typically 20 to 30% too narrow, by our tests.", "With spin–orbit coupling a gap in r²SCAN+rVV10 is usually too narrow, so it needn't be nearer the real one than the gap without."], "values": {"static_permittivity": 14.8, "electronic_permittivity": 7.66, "ionic_permittivity": 7.13, "refractive_index": 2.77, "principal_refractive_indices": [2.578, 2.858, 2.858], "birefringence": 0.28, "reflectance_below_the_gap": 0.22, "electronic_polarisability_Å3_per_formula_unit": 13.4, "static_permittivity_tensor": [[17.0, 0, 0], [0, 17.0, 0], [0, 0, 10.5]], "electronic_permittivity_tensor": [[8.17, 0, 0], [0, 8.17, 0], [0, 0, 6.64]], "born_charges_e": [{"site": "Na", "mean": 1.32, "tensor": [[1.23, 0, 0], [0, 1.23, 0], [0, 0, 1.5]]}, {"site": "Mg", "mean": 1.36, "tensor": [[1.74, 0, 0], [0, 1.74, 0], [0, 0, 0.62]]}, {"site": "Sb", "mean": -2.69, "tensor": [[-2.97, 0, 0], [0, -2.97, 0], [0, 0, -2.12]]}], "infrared_active_frequencies_cm-1": [90, 150, 204, 285], "permittivity_that_each_adds": [4.12, 1.24, 1.74, 0.03], "other_optical_frequencies_cm-1": [83, 111, 121, 161, 204, 258], "highest_polar_longitudinal_frequency_cm-1": 288}, "structure": {"origin_choice": 2, "cell": {"a": 4.624, "c": 7.598}, "sites": [["Na", "2c", 0.25, 0.25, 0.3586], ["Mg", "2a", 0.75, 0.25, 0], ["Sb", "2c", 0.25, 0.25, 0.7736]], "relaxed_in": "r²SCAN+rVV10", "starting_structure": "a measured one from the Crystallography Open Database"}, "ground_state": {"method": "r²SCAN+rVV10", "program": "dft", "energy_above_hull_meV_per_atom": 0, "magnetic_order": "none"}, "notes_on_the_results": {"notes": ["Of the 7.13 that the ions add to the mean permittivity, 4.12 comes from the vibration at 90 cm⁻¹ (kinetic energy 86% Na and 12% Sb), 1.74 from that at 204 cm⁻¹ (84% Mg and 16% Sb) and 1.24 from that at 150 cm⁻¹ (82% Na and 17% Sb). The polar vibrations' mean frequency, weighted by what each adds and taken over inverse squares, is 109 cm⁻¹.", "The lowest optical vibration's kinetic energy is 78% Sb and 20% Na, and the highest one's 85% Mg and 11% Sb.", "The structure's symmetry forbids piezoelectricity."]}, "run_times": {"this_property": ["r²SCAN+rVV10 finite-difference Γ-point phonons with their ground state (6 atoms, 96 k-points): 17 s on 16 vCPUs (Intel Xeon).", "r²SCAN DFPT permittivity and Born charges with their ground state (6 atoms, 96 k-points, 486-point k-mesh for the density and further k-points of its own for the field's response): 71 s on 4 vCPUs (AMD EPYC).", "Together these used 9.3 vCPU-minutes."]}}